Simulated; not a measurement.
{"formula": "ZnCrTi(PO4)3", "space_group": "R3c", "property": "orbital make-up of the electronic states", "method": {"name": "r²SCAN+U (U = 1 eV on Cr and 1.4 eV on Ti), with Löwdin's projections of the states", "program": "our DFT code", "known_error": "In our tests on eleven compounds of Cr to Ni, VASP's U, which acts on other orbitals than our DFT code's, gave the d states 1 to 9 points more of the valence edge, in one made the lowest empty state another band's, and moved the d states' centre up by up to 0.4 eV and the anion's p down by up to 0.6 in the five where those were compared, while another choice of orbitals often changes a share by 10 to 60% of itself."}, "notes": ["Our DFT code projects the states on free atoms' orbitals, made orthogonal by Löwdin's method, and our own script averages over energy, so counts and shares are approximate.", "A shell's centre is the mean energy of the middle 80% of its filled states, over all its element's atoms, and its marks are the means around their 10% and 90% points. Its count includes its share of the bonds, so a formally empty shell has one too.", "What a shell has below the lowest energy that is counted, as in the 2s bands of N, O and F, is left out, so its count can be short.", "In our tests against measurement (in arXiv:1505.05245 and arXiv:2007.11150), r²SCAN put the d states of Zn and Cd 1.6 to 3.2 eV too high.", "Energies are from the valence-band top, and states are counted down to −12 eV, or −17 for Zn 3d. A shell may have gaps between its marks, so its centre is a mean and needn't be a level. Weight in a distant band can pull a mark far out, and the centre too.", "The U lowers the filled states of the shell that it acts on and raises the empty ones, so these figures depend on its size.", "The shares of the highest filled and the lowest empty state are means over any states that are degenerate with them. Those within 0.3 eV can differ, since a flatter band nearby can outweigh that state.", "The rest of the states lies in shells that aren't named, such as most elements' outer s, or in no orbital, as between the atoms. Most metals' empty p shells aren't projected on, so their neighbours' counts and shares take in part of that weight.", "The remaining notes are on the crystal's structure and ground state.", "In our tests on oxides, the gap in r²SCAN with a U missed measured ones by 0.5 eV on average, and was about as often too wide as too narrow.", "r²SCAN+U can choose the wrong magnetic order, or give one to a crystal that really has none."], "caution": "The crystal's structure or ground state is in some doubt; see the notes after the results.", "values": {"filled_shells": {"Zn 3d": {"electrons_per_atom": 10.0, "centre_eV": -5.26, "lower_mark_eV": -6.5, "upper_mark_eV": -3.7}, "Cr 3d": {"electrons_per_atom": 4.0, "centre_eV": -2.3, "lower_mark_eV": -6.4, "upper_mark_eV": -0.1}, "Ti 3d": {"electrons_per_atom": 1.9, "centre_eV": -4.88, "lower_mark_eV": -8.2, "upper_mark_eV": -2.1}, "P 3p": {"electrons_per_atom": 1.0, "centre_eV": -6.06, "lower_mark_eV": -7.4, "upper_mark_eV": -3.1}, "O 2p": {"electrons_per_atom": 5.0, "centre_eV": -3.85, "lower_mark_eV": -7.5, "upper_mark_eV": -1.4}}, "shares_within_0.3_eV_of_the_valence_band_top_percent": {"Cr 3d": 52, "O 2p": 43, "P 3p": 1, "Ti 3d": 1, "the rest": 3}, "shares_within_0.3_eV_of_the_conduction_band_bottom_percent": {"Ti 3d": 81, "O 2p": 13, "P 3p": 2, "Cr 3d": 1, "the rest": 4}, "shares_of_the_highest_filled_state_percent": {"Cr 3d": 49, "O 2p": 47, "the rest": 3}, "shares_of_the_lowest_empty_state_percent": {"Ti 3d": 82, "O 2p": 10, "Cr 3d": 2, "the rest": 6}, "other_spins_edge_below_the_valence_band_top_eV": 0.75, "other_spins_edge_above_the_conduction_band_bottom_eV": 0.01, "top_and_bottom_have_opposite_spins": true}, "structure": {"cell": {"a": 8.516, "c": 20.511}, "sites": [["Zn", "6a", 0, 0, 0.0003], ["Cr", "6a", 0, 0, 0.1399], ["Ti", "6a", 0, 0, 0.3549], ["P", "18b", 0.0003, 0.2936, 0.2476], ["O", "18b", 0.0051, 0.1925, 0.3093], ["O", "18b", 0.0209, 0.1835, 0.9232], ["O", "18b", 0.1412, 0.4685, 0.8537], ["O", "18b", 0.1668, 0.4852, 0.2417]], "relaxed_in": "r²SCAN+U (U = 1 eV on Cr and 1.4 eV on Ti)", "starting_structure": "a calculated one from the Materials Project"}, "ground_state": {"method": "r²SCAN+U", "program": "our DFT code", "energy_above_hull_meV_per_atom": 8, "magnetic_order": "ferromagnetic", "kind_of_order_is_decided_in_this_method": false}, "notes_on_the_results": {"notes": ["The remaining notes are on the crystal's structure and ground state.", "The magnetic order is undecided, since the lowest states are too close to rank with confidence.", "The gap depends on the order: in r²SCAN+U and on the same k-points, another state, with opposed spins and no net moment, has a gap that is 0.08 eV wider."]}, "run_times": {"this_property": ["Our DFT code, r²SCAN+U single point with density of states (36 atoms, 4×4×4 k-mesh, 8×8×8 k-mesh for the density of states, spin-polarised): 2.3 min on 16 vCPUs (AMD EPYC)."]}}